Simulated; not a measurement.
{"formula": "K3NpV2S6", "space_group": "C2/m", "property": "Mössbauer parameters", "of": {"nucleus": "237Np"}, "method": {"name": "r²SCAN", "program": "dft", "known_error": "In our tests its isomer shifts missed 6 measured ones by 6 mm/s on average, of a range of 92."}, "notes": ["The parameters are for atoms at rest. They are calculated with harder PAW data than usual. Velocities are for the γ ray of 59.54 keV. The coupling is eQVzz, for the ground level's tabulated quadrupole moment Q of +3886 mb (Stone, IAEA, INDC(NDS)-0833, 2021).", "The isomer shift is against NpAl₂, from the density at the nucleus by a straight line that is fitted to the measured shifts of 6 sites. So few sites, of which only one is in a metal, make the known error itself unsure. The one of Np(VI) was missed by 16 mm/s when it was left out of the fit. We haven't compared this nucleus's calculated couplings with measured ones.", "Spin–orbit coupling is left out, which can move the gradients at and beside Np. In our tests it moved some heavy elements' by next to nothing, and Bi's in Bi₂Se₃ by over half.", "The gradients are those of the magnetic state, whose order, uneven filling of the orbitals or slight distortion can give a site a gradient or an asymmetry that the structure's symmetry forbids.", "The remaining notes are on the crystal's structure and ground state.", "A partly filled 5f shell has several states in r²SCAN, and a calculation can end in one that is up to 0.1 eV per atom above the lowest, with another gap and another ranking of the magnetic orders.", "The ground state's moments on neptunium are the spins alone, without the orbital moments that spin–orbit coupling brings. The real moments on neptunium, and their order, may be quite different, or they may vanish.", "Without a U, r²SCAN can turn an insulating sulfide or selenide with moments into a metal, as r²SCAN did GaV₄S₈ in our tests, though most such metals had no gap in HSE06 either.", "r²SCAN can give a metal moments that are too large, or that the real one lacks, and can choose the wrong order."], "caution": "The crystal's structure or ground state is in some doubt; see the notes after the results.", "structure": {"cell": {"a": 6.599, "b": 11.43, "c": 7.559, "beta": 107}, "sites": [["K", "2a", 0, 0, 0], ["K", "4g", 0, 0.3362, 0], ["Np", "2d", 0, 0.5, 0.5], ["V", "4h", 0, 0.1669, 0.5], ["S", "4i", 0.2094, 0, 0.6885], ["S", "8j", 0.2401, 0.3233, 0.6895]], "relaxed_in": "r²SCAN", "starting_structure": "a calculated one from the Alexandria database"}, "values": {"sites": {"Np": {"isomer_shift_mm_per_s": -1, "quadrupole_coupling_mm_per_s": null}}}, "ground_state": {"method": "r²SCAN", "program": "dft", "energy_above_hull_meV_per_atom": 22, "magnetic_order": "ferromagnetic", "kind_of_order_is_decided_in_this_method": false}, "notes_on_the_results": {"notes": ["At Np the calculation gives a quadrupole coupling eQVzz of +41.49 mm/s, from Vzz = +21.2 at 60° to its shortest bond (to S) and η = 0.02, with Vzz in 10²¹ V/m².", "No quadrupole coupling is given as a value, since the f shell may be partly filled, and this calculation can't be relied on for which of its orbitals are filled.", "No hyperfine field is given, since at Np it usually comes mostly from the 5f electrons' orbital moment, which needs spin–orbit coupling.", "The remaining notes are on the crystal's structure and ground state.", "The magnetic order is undecided, since the lowest states are too close to rank with confidence.", "The ground state's Fermi level lies about 0.1 eV below a gap of about 0.7 eV, with 1 hole between them for every 12 atoms. r²SCAN puts the filled 5f levels of neptunium too high and the empty ones too low, which can close a gap, and then makes its magnetic order unreliable."]}, "run_times": {"this_property": ["r²SCAN single point with electric field gradients, 2 runs (12 atoms, spin-polarised, 800 eV cutoff): 3.9 min (384 k-points) and 6.1 min (800 k-points) on 16 vCPUs (Intel Xeon)."]}}